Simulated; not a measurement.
{"formula": "Ac4AuS7", "space_group": "C2/m", "property": "electric field gradients and quadrupole couplings", "method": {"name": "r²SCAN+rVV10", "program": "dft", "known_error": "These runs use's own PAW data, which differ from the ground state's."}, "notes": ["The gradients are for atoms at rest. Vzz is the tensor's principal value of largest size. A coupling is the size of eQVzz/h, for the isotope's tabulated quadrupole moment Q (Stone, IAEA, INDC(NDS)-0833, 2021). A site's number counts its element's sites in the structure's order.", "Spin–orbit coupling is left out, which can move the gradients at and beside Au. In our tests it moved some heavy elements' by next to nothing, and Bi's in Bi₂Se₃ by over half.", "We haven't compared a gradient at Ac1 and Ac2 with measurement, so the known error doesn't cover it."], "caution": "Some of these results are doubtful; see the notes after them.", "structure": {"cell": {"a": 15.664, "b": 5.031, "c": 10.784, "beta": 130.14}, "sites": [["Au", "2a", 0, 0, 0], ["Ac", "4i", 0.2731, 0, 0.6669], ["Ac", "4i", 0.413, 0, 0.2147], ["S", "2b", 0, 0.5, 0], ["S", "4i", 0.0724, 0, 0.2723], ["S", "4i", 0.2097, 0, 0.8598], ["S", "4i", 0.36, 0, 0.4459]], "relaxed_in": "r²SCAN+rVV10", "starting_structure": "a calculated one from the Alexandria database"}, "values": {"sites": {"Au": {"Vzz_1e21_V_per_m2": 31.7, "asymmetry": 0.88, "Vzz_axis": "at 89° to its shortest bond (to S)", "isotope": "197Au", "quadrupole_coupling_size_MHz": 419, "highest_NQR_line_MHz": 235}, "Ac1": {"Vzz_1e21_V_per_m2": 8.97, "asymmetry": 0.22}, "Ac2": {"Vzz_1e21_V_per_m2": 16.8, "asymmetry": 0.57}, "S1": {"Vzz_1e21_V_per_m2": 17.0, "asymmetry": 0.09, "isotope": "33S", "quadrupole_coupling_size_MHz": 28.5, "highest_NQR_line_MHz": 14.3}, "S2": {"Vzz_1e21_V_per_m2": 11.7, "asymmetry": 0.0, "isotope": "33S", "quadrupole_coupling_size_MHz": 19.7, "highest_NQR_line_MHz": 9.83}, "S3": {"Vzz_1e21_V_per_m2": -0.92, "asymmetry": 0.43, "isotope": "33S", "quadrupole_coupling_size_MHz": 1.54, "highest_NQR_line_MHz": 0.796}, "S4": {"Vzz_1e21_V_per_m2": 2.19, "asymmetry": 0.21, "isotope": "33S", "quadrupole_coupling_size_MHz": 3.67, "highest_NQR_line_MHz": 1.85}}}, "ground_state": {"method": "r²SCAN+rVV10", "program": "dft", "energy_above_hull_meV_per_atom": 62, "magnetic_order": "none"}, "notes_on_the_results": {"notes": ["By Löwdin's projections in the DFT code, Au's d orbitals hold 9.50 electrons, and dxy + dx²−y² − (dxz + dyz)/2 − dz² is −0.26, with z along the axis of Vzz. These counts move charge from anions to cations, so they compare only between sites with like neighbours, and to about 0.03 electron. A positive imbalance makes Vzz more positive, but uneven p orbitals, which aren't counted, often outweigh it.", "The gradient at Au is less sure than the known error says. Those of linear gold(I) were 11 to 38% too small, and those of square-planar gold(III) up to 1.9 mm/s off, most of all where the measured one is near zero.", "At Ac1, Ac2, S1, S2, S3 and S4, a coarser mesh of k-points may change the gradient by up to a quarter, or by 0.04 × 10²¹ V/m² where it is small.", "Where the asymmetry is near 1, Vzz's sign and axis say little."]}, "run_times": {"this_property": ["r²SCAN+rVV10 single point with electric field gradients (12 atoms, 648 k-points): 2.2 min on 4 vCPUs (Intel Xeon).", "r²SCAN+rVV10 single point with electric field gradients on a coarser k-mesh as a check (12 atoms, 300 k-points): 91 s on 4 vCPUs (Intel Xeon).", "r²SCAN+rVV10 single point (12 atoms, 300 k-points): 48 s on 16 vCPUs (Intel Xeon).", "Together these used 28 vCPU-minutes."]}}